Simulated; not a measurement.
{"formula": "Fr2AgBr4", "space_group": "I4/mmm", "property": "optical response and colour of a metal", "method": {"name": "r²SCAN+rVV10", "program": "dft", "known_error": "In our tests on 21 metals, its reflectance near 633 nm missed the measured one by 4 percentage points in the median, but by 19 to 28 in copper, TiN and AuAl₂, and in an earlier test by 38 in VN."}, "notes": ["The spectrum is that of independent particles, without local fields or spin–orbit coupling. The free electrons' damping isn't calculated, but taken as 0.1 eV. The transitions between bands are smeared by 0.1 eV, and their lifetimes, which would smooth peaks and dips, are left out.", "A reflectance is a flat surface's at normal incidence, and the colour is that of its mirror reflection in daylight. They and ε are means over polarisations. The film is free-standing and has that mean ε, and the sunlight is AM1.5G. The sphere is far smaller than the wavelength, and a value for a range is a mean over photon energy. The dip is the lowest clear local minimum from 390 to 750 nm, and its place is only rough.", "The lowest plasmon is taken as the first energy at which ε₁ rises through zero with an ε₂ under 2, or under 5 if that zero is sharp. The strongest peak of energy loss can lie far higher.", "The remaining notes are on the crystal's structure and ground state.", "Rough estimates, from structures that learned potentials relaxed, put some other structures of this formula higher, and DFT didn't calculate them.", "Nearly all the compounds of Fr from which the hull is built are copies of like elements' compounds, so a missing competing phase is likelier than usual."], "caution": "Some of these results are doubtful; see the notes after them.", "structure": {"cell": {"a": 5.395, "c": 17.947}, "sites": [["Fr", "4e", 0, 0, 0.357], ["Ag", "2a", 0, 0, 0], ["Br", "4c", 0, 0.5, 0], ["Br", "4e", 0, 0, 0.1529]], "relaxed_in": "r²SCAN+rVV10", "starting_structure": "a guess, made by putting other elements into another crystal's structure, with its cell estimated from like compounds, by learned potentials and a fit to DFT's volumes"}, "values": {"unscreened_plasma_energy_of_free_electrons_eV": 1.62, "least_unscreened_plasma_energy_over_polarisations_eV": 0.35, "polarisation_of_plasmon_and_onset": "across c", "lowest_plasmon_eV": 1.21, "interband_onset_eV": null, "width_of_clear_window_above_plasmon_eV": 0.0, "reflectance_percent": {"450 nm": 5, "550 nm": 6, "633 nm": 9, "650 nm": 8}, "permittivity_at_633_nm": {"ε1": 2.4, "ε2": 1.5}, "dip_in_reflectance": {"wavelength_nm": 440, "reflectance_percent": 3}, "interband_ε2": {"0.5 eV": 16, "0.75 eV": 1.9, "1 eV": 0.67, "1.25 eV": 2.4, "1.5 eV": 1.7, "2 eV": 1.7, "3 eV": 0.0, "5 eV": 1.3}, "colour_CIELAB": {"L*": 34, "a*": -3, "b*": -10, "C*": 11}, "sunlight_absorbed_by_an_opaque_piece_percent": 78, "daylight_through_a_10_nm_film_percent": 87, "width_of_hyperbolic_range_eV": 0.59, "absorption_of_a_small_sphere_in_water_um2_per_um3": {"400 to 700 nm": 6.1, "700 to 1350 nm": 19}, "mean_interband_ε2_from_800_to_2500_nm": 3.1}, "ground_state": {"method": "r²SCAN+rVV10", "program": "dft", "energy_above_hull_meV_per_atom": 28, "magnetic_order": "none"}, "notes_on_the_results": {"notes": ["The free electrons' plasma energy is 1.62 eV (2.0 across c and 0.4 along c). The plasmon is given for light polarised across c, where the crystal conducts best. With the transitions between bands, the lowest plasmon lies at 1.21 eV, where that polarisation's ε₁ rises through zero and ε₂, with the free electrons' part, is 1.3. By axis, the lowest plasmons are: 1.21 eV across c and 2.73 eV (a zero at 0.12 eV is too damped) along c.", "Up to 8 eV, the mean ε₂ of the transitions between bands has local peaks of 3.5 at 1.4 eV, 1.7 at 2.0 eV, 2.7 at 2.5 eV and 1.7 at 5.6 eV. For light polarised across c, the ε₂ of the transitions between bands is already over 1 at 0.3 eV, the lowest energy that is looked at, so no onset is given. But it falls under 1 higher up. Counting only energies below 5 eV, it stays there longest from 1.69 eV, and that stretch ends at 4.62 eV. It is over 1 at the plasmon, so no clear window, in which it would stay under 1, opens there.", "At 633 nm, by axis, ε is 1.1 + 0.97i across c and 5.1 + 2.6i along c. Depending on the polarisation, it reflects 4% across c and 18% along c, a contrast of 14 points.", "Between 0.5 and 5 eV, a small sphere of it in water absorbs with its most prominent peak at 1.01 eV, where its cross-section for each volume is 70 μm² per μm³ and ε is −3.4 + 1.0i for the polarisation that absorbs most. The sphere's plasmon needs ε₁ near −3.5 and a small ε₂.", "From 0.56 eV to 1.15 eV the crystal is hyperbolic: ε₁ is negative for one polarisation and positive for another, and in both larger in size than ε₂. The loss matters least at 0.88 eV, where ε is −6.4 + 1.7i across c and 5.9 + 0.32i along c. Its lower end is set by the negative ε₁, and just beyond it ε is −20 + 21i across c. Its upper end is set by the negative ε₁, and just beyond it ε is −0.74 + 0.90i across c.", "Along the direction that has next to no free electrons, ε₁ is negative near 2.7 eV, just above a strong transition between bands. Local fields would move that resonance up, and its lifetime, which the smearing here gives no far tail, would weaken it. So a contrast, a colour or a hyperbolic range that rests on it is unreliable.", "The remaining notes are on the crystal's structure and ground state.", "By the formula's charges, there are holes on its Ag or its anions, which r²SCAN+rVV10 may spread too far. So the real crystal may have moments or a gap, as most other salts with such holes do in our calculations."]}, "run_times": {"this_property": ["r²SCAN+rVV10 single point with independent-particle optics (7 atoms, 243 k-points, 69 empty bands, k·p interpolation between the k-points): 15 min on 4 vCPUs (Intel Xeon)."]}}